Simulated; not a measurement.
{"formula": "K4(O2)Br3", "space_group": "C2/c", "property": "relaxed structure and formation energy", "method": {"name": "r²SCAN+rVV10", "program": "dft"}, "notes": ["The hull is built from a list of measured and predicted phases of these elements, in the same method. Most of those were relaxed by a learned potential and then loosely by DFT, which in a few left the potential's cell as it was.", "A label such as K1 counts that element's sites, in the structure's order.", "The formation energy is relative to bcc K, O₂ molecules and solid Br₂.", "Our list of phases has no other structure of this formula, so none was compared.", "Where the moments lie on non-metals, the gap in r²SCAN+rVV10 can be far narrower than a hybrid functional's.", "r²SCAN+rVV10 can choose the wrong magnetic order, or give one to a crystal that really has none."], "caution": "Some of these results are doubtful; see the notes after them.", "values": {"formation_energy_eV_per_atom": -1.599, "energy_above_hull_meV_per_atom": 53, "cohesive_energy_eV_per_atom": 3.14, "band_gap_eV": 1.05, "gap_is_direct": true, "least_direct_gap_eV": 1.05, "density_g_per_cm3": 2.68, "volume_Å3_per_atom": 29.52, "magnetic_order": "ferromagnetic", "kind_of_order_is_decided_in_this_method": false, "net_moment_μB_per_formula_unit": 1.0, "dimensions_of_bonding": 3, "is_polar": false, "nearest_neighbours_Å": {"O–O": 1.33, "K–O": 2.69, "K–Br": 3.14}, "neighbours": {"K1": "1 O at 2.69 Å and 5 Br at 3.14 to 3.42 Å [KOBr₅ octahedron, angles 77 to 122°; 1 more O at 3.40 Å]", "K2": "3 O (1 at 2.78, 1 at 2.84 and 1 at 2.86 Å) and 4 Br at 3.18 to 3.49 Å", "O": "1 O at 1.33 Å and 4 K at 2.69 to 2.86 Å", "Br1": "6 K (2 at 3.20, 2 at 3.28 and 2 at 3.49 Å)", "Br2": "6 K at 3.14 to 3.42 Å"}, "shortest_distances_of_other_pairs_Å": {"K–K": 3.68}, "lowest_mixture_of_other_formulas": [{"formula": "KBr", "space_group": "Fm-3m", "share_of_atoms": 0.667, "formation_energy_eV_per_atom": -1.979, "structure_is_from": "the Materials Project"}, {"formula": "KO2", "space_group": "Immm", "share_of_atoms": 0.333, "formation_energy_eV_per_atom": -0.997, "structure_is_by_analogy": true}], "energy_above_that_mixture_meV_per_atom": 53}, "structure": {"cell": {"a": 15.347, "b": 8.646, "c": 8.018, "beta": 92.75}, "sites": [["K", "8f", 0.0564, 0.2239, 0.0159], ["K", "8f", 0.2223, 0.427, 0.2812], ["O", "8f", 0.2223, 0.2955, 0.9563], ["Br", "4e", 0, 0.5151, 0.25], ["Br", "8f", 0.1322, 0.1122, 0.4053]], "relaxed_in": "r²SCAN+rVV10", "before_relaxation": {"source": "a calculated one from the Alexandria database", "space_group": "C2/c", "cell": {"a": 15.559, "b": 8.854, "c": 8.57, "beta": 93.11}, "sites": [["K", "8f", 0.0542, 0.2275, 0.0218], ["K", "8f", 0.2233, 0.4331, 0.3021], ["O", "8f", 0.2211, 0.3066, 0.9877], ["Br", "4e", 0, 0.5225, 0.25], ["Br", "8f", 0.1325, 0.1079, 0.3922]]}}, "notes_on_the_results": {"notes": ["DFT reaches this structure both by itself and after a learned potential has taken the relaxation's first steps. No distortion of lower symmetry was looked for, except any that an order of spins or orbitals brings, so the crystal may be unstable against one.", "The lowest orders that were compared lie within 1 meV per magnetic atom of each other, so in this method the crystal would order only below about 10 K, if at all, unless other pairs of spins couple more strongly.", "The magnetic order is undecided, since the lowest states are too close to rank with confidence.", "The band gap is direct, at the zone-boundary point k = (1, 0, 0). Both edges of the gap belong to the minority spin. The conduction bands are as low at the zone-boundary point k = (0.5, 0.5, −0.5), to within 0.01 eV. Here k is in the reciprocal axes of the conventional cell."], "on_the_method": {"known_error": "On compounds with a large volume per atom in our tests, it missed measured formation enthalpies by 0.06 eV per atom and volumes by 1.7% on average. Its competing phases and elements may have used any of our builds. Put on one zero, their energies agreed within 0.13 meV per atom in nine of ten, but about one magnetic run in fifty ended in another state."}}, "run_times": {"relaxation_and_ground_state": ["The learned potential PET-MAD, first guess at the structure, which DFT may not use (18 atoms): 17 s on 4 vCPUs (Intel Xeon).", "r²SCAN+rVV10 single point, 11 runs (spin-polarised): from 7 s (18 atoms, 18 k-points, light settings) to 42 s (18 atoms, 84 k-points) on 16 vCPUs, summing to 3.4 min.", "r²SCAN+rVV10 single point, 2 runs (18 atoms, light settings): 9 s (18 k-points) and 14 s (16 k-points, spin-polarised) on 4 vCPUs (Intel Xeon).", "r²SCAN+rVV10 relaxation, 3 runs (18 atoms, spin-polarised): from 16 s (24 k-points, 2 steps) to 51 s (36 k-points, 9 steps) on 16 vCPUs (Intel Xeon), summing to 87 s.", "r²SCAN+rVV10 single point with band energies, 2 runs (18 atoms, 84 k-points, spin-polarised): 32 s (bands at 29 k-points) and 52 s (bands at 49 k-points) on 16 vCPUs (Intel Xeon).", "Together these used 1.7 vCPU-hours."]}}